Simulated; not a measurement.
{"formula": "Bi2IrO6", "space_group": "Pc", "property": "vacancy", "of": {"defect": "Ir vacancy", "charge": 0}, "method": {"name": "r²SCAN supercell, relaxed in a fixed cell", "program": "dft", "known_error": "In 25 pure metals the vacancy's energy was 0.3 eV from the measured one on average and up to 1.1 eV off; no alloy or metallic compound was checked, and of magnetic compounds only two oxides, whose O vacancies were 0.3 and 0.9 eV too high."}, "notes": ["It is in an antiferromagnetic supercell of 72 atoms that repeats every 10.3 Å.", "In the compound the chemical potential of Ir is at most its element's, and wherever it is lower, the vacancy costs less by as much.", "The values leave out spin–orbit coupling.", "The remaining notes are on the crystal's structure and ground state.", "Without a U, r²SCAN can turn an insulating oxide or halide with moments into a metal.", "The magnetic orders were compared without spin–orbit coupling, which is strong on Ir, and can change which is lowest.", "r²SCAN can give a metal moments that are too large, or that the real one lacks, and can choose the wrong order."], "caution": "The crystal's structure or ground state is in some doubt; see the notes after the results.", "values": {"formation_energy_with_its_atom_put_in_its_element_eV": 4.78, "the_same_with_no_atom_moved_eV": 9.37, "element_as": "fcc Ir (space group Fm-3m)", "change_of_net_moment_muB": 0.8}, "structure": {"cell": {"a": 8.783, "b": 5.273, "c": 5.273, "beta": 106.88}, "sites": [["Bi", "2a", 0, 0.2373, 0], ["Bi", "2a", 0.3157, 0.2637, 0.6532], ["Ir", "2a", 0.6539, 0.2494, 0.2643], ["O", "2a", 0.1525, 0.0076, 0.8086], ["O", "2a", 0.159, 0.4916, 0.3129], ["O", "2a", 0.4325, 0.3274, 0.1432], ["O", "2a", 0.6019, 0.0486, 0.5361], ["O", "2a", 0.6997, 0.4483, 0.9863], ["O", "2a", 0.874, 0.1717, 0.3788]], "relaxed_in": "r²SCAN", "starting_structure": "a guess, made by putting other elements into another crystal's structure, and relaxing or resizing it with learned potentials"}, "ground_state": {"method": "r²SCAN", "program": "dft", "energy_above_hull_meV_per_atom": 16, "magnetic_order": "antiferromagnetic"}, "notes_on_the_results": {"notes": ["Relaxing moves the nearest atoms: 6 O by between 1.17 Å inwards and 0.29 Å outwards. That counts only the distance from the site, and the whole move is up to 2.63 Å. The distances that shorten by 0.4 Å or more, to under 3.6 Å, are 1 O–O from 3.80 to 1.23 Å, 1 Bi–O from 5.28 to 3.44 Å, 1 Bi–O from 5.64 to 3.46 Å, 1 Bi–O from 5.69 to 3.60 Å, 1 Ir–O from 4.48 to 3.57 Å, 1 O–O from 2.78 to 2.32 Å and 2 more, which may include new bonds.", "A learned potential (PET-OMat) gave DFT its first guess. It also pushed the atoms around this vacancy to look for other minima, and the lowest that it reached in that way led DFT to the form that counts. Such a search can miss a still lower one. Also relaxed: the same site from the undistorted crystal, 2.09 eV higher (its largest move is O's 0.43 Å). That comparison is only on the relaxation's coarser k-points.", "The remaining notes are on the crystal's structure and ground state.", "Learned potentials relaxed some other structures of this formula and put them higher, and DFT didn't calculate them, so one may still be lower.", "Spin–orbit coupling takes the ground state's density of states at the Fermi level from 0.07 to 0.17 per eV per atom."]}, "run_times": {"this_property": ["The learned potential PET-OMat, relaxations of a supercell with a vacancy (71 atoms, 1 defect position): 2.7 min on 16 vCPUs (AMD EPYC).", "r²SCAN relaxation in a fixed cell, 3 runs (24 k-points, spin-polarised): from 4.4 min (71 atoms, 8 steps) to 5.8 min (71 atoms, 9 steps) on 16 vCPUs (Intel Xeon), summing to 15 min.", "r²SCAN single point, 4 runs (spin-polarised): from 15 s (18 atoms, 96 k-points) to 19 min (71 atoms, 168 k-points) on 16 vCPUs, summing to 25 min.", "Together these used 12 vCPU-hours.", "Its runs, timed or not, include those on the perfect crystal, but not any shared ones behind its element's energy."]}}